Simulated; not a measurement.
{"material": "amorphous Si₆₂N₃₈ at 2.305 g/cm³", "nominal_atomic_percent": {"N": 38.0, "Si": 62.0}, "how_its_cells_were_made": "Learned potentials (NEPs) cooled 6 melts of about 100 atoms (starting temperature 3100 to 3500 K) at 5.7 to 22 K/ps, at the stated density. Of several coolings of each, the amorphous one of lowest energy was annealed by the learned potential PET-MAD. The amorphous ones were 6 from NEP89. VASP, in r²SCAN+rVV10 without spin, then relaxed each glass's atoms at 0 K. Springs hindered gas molecules from forming while it was hot. The density is an input. So fast a quench leaves far more dangling bonds than a real film has, and the composition may really crystallise or unmix.", "cell": "Number 1 of 6. One cell's values scatter about the glass's.", "atoms_in_the_cell": {"N": 38, "Si": 62}, "structure": {"method": "A learned potential's quench, last relaxed in r²SCAN+rVV10 by our DFT code.", "cubic_cell_side_angstrom": 11.788, "positions_angstrom": {"N": [[2.27, 5.4, 2.17], [11.43, 11.6, 10.83], [9.86, 8.94, 10.55], [2.3, 8.31, 3.33], [6.93, 3.37, 4.2], [9.12, 2.39, 2.73], [8.88, 11.39, 9.67], [0.09, 11.09, 6.2], [8.9, 11.35, 6.88], [11.75, 6.69, 3.42], [4.65, 7.34, 1.85], [11.29, 1.43, 1.33], [9.29, 7.92, 3.46], [4.53, 4.14, 3.09], [11.69, 3.87, 2.69], [6.64, 2.78, 1.32], [2.08, 3.41, 9.81], [8.97, 4.36, 0.44], [0.58, 7.9, 5.83], [11.57, 9.64, 3.81], [10.64, 7.18, 8.22], [10.63, 4.34, 7.82], [11.48, 5.24, 10.24], [2.01, 11.31, 3.9], [2.65, 0.87, 11.25], [3.9, 3.35, 0.45], [11.33, 0.9, 4.07], [1.17, 3.26, 0.28], [10.05, 6.19, 5.66], [6.79, 5.37, 2.05], [2.25, 2.39, 2.57], [9.34, 5.19, 3.13], [8.11, 4.14, 6.74], [10.35, 3.48, 5.08], [11.08, 10.22, 8.36], [10.98, 2.58, 10.27], [9.87, 9.0, 5.97], [8.91, 1.34, 0.02]], "Si": [[10.08, 6.48, 3.93], [2.97, 1.05, 3.55], [8.41, 7.93, 1.92], [9.77, 4.58, 6.32], [6.02, 8.37, 6.42], [6.14, 10.56, 5.49], [10.37, 10.43, 6.81], [11.08, 1.92, 5.55], [0.38, 11.17, 4.48], [7.8, 1.84, 4.16], [10.72, 7.57, 6.5], [9.44, 7.58, 9.47], [9.85, 9.37, 4.2], [7.92, 10.91, 8.29], [3.83, 9.31, 6.05], [8.06, 2.72, 7.87], [8.58, 9.28, 11.78], [4.23, 0.32, 0.14], [8.39, 2.72, 0.97], [8.47, 5.56, 1.66], [10.39, 10.51, 9.89], [6.01, 2.39, 9.05], [1.81, 8.34, 7.02], [0.7, 8.15, 4.07], [0.68, 2.62, 1.79], [8.81, 10.89, 2.81], [3.23, 6.83, 2.83], [1.94, 4.77, 5.37], [1.47, 11.3, 10.67], [3.11, 9.9, 3.71], [4.79, 3.28, 7.14], [0.49, 3.73, 10.57], [6.72, 4.32, 5.71], [4.06, 5.37, 4.41], [2.58, 2.64, 11.29], [8.09, 11.61, 11.23], [9.84, 3.43, 9.16], [2.59, 3.82, 8.2], [0.95, 10.63, 7.79], [3.21, 3.85, 2.02], [5.37, 2.44, 0.12], [6.18, 3.89, 2.69], [5.8, 10.95, 10.72], [4.53, 11.44, 2.43], [6.09, 6.47, 4.97], [6.26, 6.97, 2.59], [10.13, 3.73, 3.4], [11.54, 5.69, 8.52], [6.42, 8.67, 10.8], [1.52, 2.64, 6.41], [7.34, 8.55, 8.57], [10.69, 1.29, 11.44], [10.25, 0.91, 2.66], [9.61, 5.15, 10.65], [4.36, 11.44, 6.8], [4.33, 7.87, 0.21], [1.86, 5.93, 7.47], [0.89, 5.21, 3.25], [6.71, 11.65, 3.46], [5.82, 0.1, 8.59], [3.56, 1.64, 5.8], [8.92, 1.21, 6.3]]}}, "density": {"method": "It's an input.", "g_per_cm3": 2.3}, "pressure": {"method": "The static pressure at that density, in r²SCAN+rVV10 by our DFT code.", "known_error": "It was within 1.5 GPa of VASP's in 19 films. It depends on the quench, and isn't a prediction of a deposited film's stress.", "gpa": -5.8}, "thermal_conductivity": {"method": "Calculated by the harmonic theory of Allen and Feldman, in r²SCAN+rVV10 without spin, by our plane-wave PAW DFT code. That relaxed the cell's atoms again at its volume, to 0.003 eV/Å, and found its force constants by perturbation theory, at 500 eV and the k-point (¼, ¼, ¼). They were interpolated to 4×4×4 wavevectors. The long-ranged forces of the Born charges are left out in this cell, where the filled and empty levels at that k-point, which may be a defect's, lie within 0.5 eV, and the levels there are smeared by 0.05 eV. A mode's diffusivity sums its couplings to the others by the heat flux, and we gave that sum's delta function a Gaussian's standard deviation of 1.4 meV, which is four spacings of the lower half of the modes. The modes have Bose–Einstein statistics, and the structure is frozen at every temperature. Anharmonicity, the long free paths of sound waves, any electrons' heat and a film's interfaces are left out.", "known_error": "It failed its check, and can read far too low. For 17 films of silicon nitride, silicon and carbon at room temperature, it gave a median 0.7 of the measured value, and 0.4 to 1.0 for eight in ten. It told them apart no better than one constant does. Hydrogenated silicon came out at a third of the measured value, and a bulk diamond-like carbon at under a tenth. Three carbon films read 0.8 to 1.5 at room temperature, and 0.4 to 0.9 at 100 K.", "cautions": ["Some of these results are doubtful; see the notes after them."], "at_300_k_w_per_m_k": 0.79, "along_x_y_and_z_at_300_k_w_per_m_k": [0.818, 0.807, 0.744], "by_temperature_w_per_m_k": {"100 K": 0.379, "150 K": 0.55, "200 K": 0.664, "250 K": 0.739, "300 K": 0.79, "400 K": 0.851, "500 K": 0.885, "600 K": 0.905}, "notes_on_the_results": {"cautions": ["In this cell, halving or doubling the Gaussian changes the value at 100 K by 13%."]}}, "notes_on_the_results": {"remarks": ["The cells that count have small voids, as 4% of their volume lies over 2.5 Å from any atom."]}, "run_times": ["r²SCAN+rVV10 relaxation, perturbation theory and Allen–Feldman sums in our DFT code (100 atoms): 690 s on 16 vCPUs (AMD EPYC)."]}